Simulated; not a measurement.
{"formula": "La8Ir3PTe3", "space_group": "R-3m", "property": "orbital make-up of the electronic states", "method": {"name": "r²SCAN+rVV10, with Löwdin's projections of the states", "program": "our DFT code", "known_error": "In our tests on 61 crystals, our DFT code and VASP agreed within 0.05 eV on a centre and 1 point on a share nine times in ten, but another choice of orbitals often changes a share by 10 to 60% of itself, and typically moves a centre by 0.1 eV, or by 0.3 for an early metal's d and 0.7 for a metal's p."}, "notes": ["Our DFT code projects the states on free atoms' orbitals, made orthogonal by Löwdin's method, and our own script averages over energy, so counts and shares are approximate.", "The values leave out spin–orbit coupling."], "caution": "The crystal's structure or ground state is in some doubt; see the notes after the results.", "structure": {"cell": {"a": 8.573, "c": 22.432}, "sites": [["La", "6c", 0, 0, 0.2372], ["La", "18h", 0.1629, 0.8371, 0.0969], ["Ir", "9d", 0.5, 0, 0.5], ["P", "3b", 0, 0, 0.5], ["Te", "9e", 0.5, 0, 0]], "relaxed_in": "r²SCAN+rVV10", "starting_structure": "a calculated one from the Alexandria database"}, "values": {"filled_shells": null, "shares_at_the_fermi_level_percent": null}, "ground_state": {"method": "r²SCAN+rVV10", "program": "our DFT code", "energy_above_hull_meV_per_atom": 94, "magnetic_order": "none"}, "notes_on_the_results": {"notes": ["A run for this analysis departs from the ground state's: a moment differs by 0.58 μB. So one of the two isn't converged, or they are in different states. For that reason its figures, which follow, don't count as the crystal's values. Filled states per atom, of the shells that this analysis covers, with their centre, and in brackets their mean energies around the 10% and the 90% mark: La 5d, 2.0 electrons at −2.63 eV (−5.38 to −0.24); La 4f, 0.2 electrons at −2.32 eV (−3.29 to −0.56); Ir 5d, 8.1 electrons at −2.66 eV (−3.37 to −2.12); P 3p, 3.7 electrons at −2.81 eV (−3.35 to −2.26); Te 5s, 1.6 electrons at −11.53 eV (−11.68 to −11.05); Te 5p, 4.4 electrons at −3.21 eV (−4.15 to −2.05). Energies are from the Fermi level, and states are counted down to −12 eV, or −17 for La 5d, P 3p, Te 5s and Te 5p. A shell may have gaps between its marks, and a little weight in a distant band can pull either one far out. The d shell of La is wide enough to take in part of its neighbours' states, so its count can be too high. The f shell of La is empty in the free atom, so what is counted in it is mixed in from other states, and depends much on the projection.", "A run for this analysis departs from the ground state's: a moment differs by 0.58 μB. So one of the two isn't converged, or they are in different states. For that reason its figures, which follow, don't count as the crystal's values. States at the Fermi level, per eV and per atom of each element: La 5d 1.129, La 4f 0.099, Ir 5d 0.125, P 3p 0.327, Te 5s 0.014 and Te 5p 0.177. So the states there are 67% La 5d, 6% La 4f, 3% Ir 5d, 2% P 3p, 4% Te 5p and 18% in other orbitals. The d shell of La is wide enough to take in part of its neighbours' states, so its share can be too high. The f shell of La is empty in the free atom, so its share depends much on the projection. All the states, of both spins, per eV and atom: 0.903 at the Fermi level. Below it they average 0.660 over 0.3 eV and 0.266 over 1.5 eV, and above it 0.874 and 0.893. Within 1.5 eV of the Fermi level, and averaged over about 0.1 eV, that density is highest (1.11) at the upper end of that range. Unaveraged, it is under 0.002, as in a gap or a very light band, from about −1.67 to −1.17 eV.", "The remaining notes are on the crystal's structure and ground state.", "No moments are counted, by the atomic spheres and the net moment, but the run that gives the ground state's energy is spin-polarised, which the real crystal may not be. Its spin density's absolute value adds up to 0.10 μB per atom. Other results here may be for a state without spin."]}, "run_times": {"this_property": ["Our DFT code, r²SCAN+rVV10 single point with density of states, 2 runs (15 atoms, 10×10×10 k-mesh for the density of states, spin-polarised): 3.8 min (5×5×5 k-mesh) and 8.8 min (8×8×8 k-mesh) on 16 vCPUs (Intel Xeon)."]}}